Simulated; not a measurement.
{"formula": "Li2ScInS4", "space_group": "P2/m", "property": "electric field gradients and quadrupole couplings", "method": {"name": "r²SCAN", "program": "dft", "known_error": "In our tests on 74 crystals, 83 quadrupole couplings of various elements lay typically 10% from the measured ones, and within 25% four times in five, though small ones can be far off."}, "notes": ["The gradients are for atoms at rest. Vzz is the tensor's principal value of largest size. A coupling is the size of eQVzz/h, for the isotope's tabulated quadrupole moment Q (Stone, IAEA, INDC(NDS)-0833, 2021). A site's number counts its element's sites in the structure's order.", "Spin–orbit coupling is left out, which can move the gradients at and beside In. In our tests it moved some heavy elements' by next to nothing, and Bi's in Bi₂Se₃ by over half.", "The remaining notes are on the crystal's structure and ground state.", "The gap in r²SCAN is typically 20 to 30% too narrow, by our tests."], "caution": "Some of these results are doubtful; see the notes after them.", "structure": {"cell": {"a": 6.454, "b": 3.719, "c": 6.512, "beta": 109.51}, "sites": [["Li", "1a", 0, 0, 0], ["Li", "1e", 0.5, 0.5, 0], ["Sc", "1f", 0, 0.5, 0.5], ["In", "1g", 0.5, 0, 0.5], ["S", "2m", 0.2409, 0, 0.7419], ["S", "2n", 0.2515, 0.5, 0.2583]], "relaxed_in": "r²SCAN", "starting_structure": "a calculated one from the Alexandria database"}, "values": {"sites": {"Li1": {"Vzz_1e21_V_per_m2": 0.02, "asymmetry": 0.86, "isotope": "7Li", "quadrupole_coupling_size_MHz": 0.019, "highest_NQR_line_MHz": 0.011}, "Li2": {"Vzz_1e21_V_per_m2": 0.013, "asymmetry": 0.49, "isotope": "7Li", "quadrupole_coupling_size_MHz": 0.013, "highest_NQR_line_MHz": 0.007}, "Sc": {"Vzz_1e21_V_per_m2": 0.55, "asymmetry": 0.14, "isotope": "45Sc", "quadrupole_coupling_size_MHz": 2.91, "highest_NQR_line_MHz": 0.623}, "In": {"Vzz_1e21_V_per_m2": 2.37, "asymmetry": 0.22, "Vzz_axis": "towards a neighbouring S", "isotope": "115In", "quadrupole_coupling_size_MHz": 44.2, "highest_NQR_line_MHz": 7.33}, "S1": {"Vzz_1e21_V_per_m2": 3.7, "asymmetry": 0.12, "isotope": "33S", "quadrupole_coupling_size_MHz": 6.21, "highest_NQR_line_MHz": 3.11}, "S2": {"Vzz_1e21_V_per_m2": -4.56, "asymmetry": 0.37, "isotope": "33S", "quadrupole_coupling_size_MHz": 7.65, "highest_NQR_line_MHz": 3.91}}}, "ground_state": {"method": "r²SCAN", "program": "dft", "energy_above_hull_meV_per_atom": 38, "magnetic_order": "none"}, "notes_on_the_results": {"notes": ["By Löwdin's projections, In's p orbital along the axis of Vzz holds 0.54 electrons, and the two across it 0.53 each on average. These counts move charge from anions to cations, so they compare only between sites with like neighbours, and to about 0.03 electron. In our tests an imbalance of under 0.2 electron followed the gradient poorly.", "Where the asymmetry is near 1, Vzz's sign and axis say little."]}, "run_times": {"this_property": ["r²SCAN single point with electric field gradients (8 atoms, 250 k-points): 23 s on 4 vCPUs (Intel Xeon).", "r²SCAN single point (8 atoms, 250 k-points): 28 s on 4 vCPUs (Intel Xeon).", "Together these used 3.4 vCPU-minutes."]}}